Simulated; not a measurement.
{"formula": "Cd3SeF4", "space_group": "Cc", "property": "electric field gradients and quadrupole couplings", "method": {"name": "r²SCAN", "program": "dft", "known_error": "In our tests on 74 crystals, 83 quadrupole couplings of various elements lay typically 10% from the measured ones, and within 25% four times in five, though small ones can be far off."}, "notes": ["The gradients are for atoms at rest. Vzz is the tensor's principal value of largest size. A site's number counts its element's sites in the structure's order.", "The remaining notes are on the crystal's structure and ground state.", "The gap of a halide in r²SCAN is typically 25 to 35% too narrow, by our tests."], "caution": "Some of these results are doubtful; see the notes after them.", "structure": {"cell": {"a": 13.137, "b": 5.58, "c": 8.118, "beta": 107.92}, "sites": [["Cd", "4a", 0, 0.0031, 0], ["Cd", "4a", 0.122, 0.4903, 0.255], ["Cd", "4a", 0.2936, 0.0428, 0.0971], ["Se", "4a", 0.3118, 0.2873, 0.3791], ["F", "4a", 0.0178, 0.1795, 0.2646], ["F", "4a", 0.1265, 0.285, 0.992], ["F", "4a", 0.1587, 0.1735, 0.6396], ["F", "4a", 0.4634, 0.1578, 0.1108]], "relaxed_in": "r²SCAN", "starting_structure": "a calculated one from the Alexandria database"}, "values": {"sites": {"Cd1": {"Vzz_1e21_V_per_m2": -5.39, "asymmetry": 0.3, "Vzz_axis": "towards a neighbouring F"}, "Cd2": {"Vzz_1e21_V_per_m2": 7.47, "asymmetry": 0.6, "Vzz_axis": "at 74° to its shortest bond (to F)"}, "Cd3": {"Vzz_1e21_V_per_m2": 19.5, "asymmetry": 0.67, "Vzz_axis": "at 74° to its shortest bond (to F)"}, "Se": {"Vzz_1e21_V_per_m2": -3.29, "asymmetry": 0.86}, "F1": {"Vzz_1e21_V_per_m2": -6.43, "asymmetry": 0.64}, "F2": {"Vzz_1e21_V_per_m2": 2.63, "asymmetry": 0.51}, "F3": {"Vzz_1e21_V_per_m2": -6.2, "asymmetry": 0.5}, "F4": {"Vzz_1e21_V_per_m2": -6.42, "asymmetry": 0.27}}}, "ground_state": {"method": "r²SCAN", "program": "dft", "energy_above_hull_meV_per_atom": 56, "magnetic_order": "none"}, "notes_on_the_results": {"notes": ["Where the asymmetry is near 1, Vzz's sign and axis say little."]}, "run_times": {"this_property": ["r²SCAN single point with electric field gradients (16 atoms, 162 k-points): 27 s on 16 vCPUs (Intel Xeon)."]}}